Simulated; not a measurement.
{"formula": "BaMgAu4Zn2", "space_group": "R-3m", "property": "electric field gradients and quadrupole couplings", "method": {"name": "r²SCAN", "program": "dft", "known_error": "These runs use's own PAW data, which differ from the ground state's."}, "notes": ["The gradients are for atoms at rest. Vzz is the tensor's principal value of largest size. A coupling is the size of eQVzz/h, for the isotope's tabulated quadrupole moment Q (Stone, IAEA, INDC(NDS)-0833, 2021). A site's number counts its element's sites in the structure's order.", "Spin–orbit coupling is left out, which can move the gradients at and beside Au. In our tests it moved some heavy elements' by next to nothing, and Bi's in Bi₂Se₃ by over half."], "caution": "Some of these results are doubtful; see the notes after them.", "values": {"sites": {"Ba": {"Vzz_1e21_V_per_m2": -9.4, "asymmetry": 0.0, "isotope": "137Ba", "quadrupole_coupling_size_MHz": 53.6, "highest_NQR_line_MHz": 26.8}, "Mg": {"Vzz_1e21_V_per_m2": 0.04, "asymmetry": 0.0, "isotope": "25Mg", "quadrupole_coupling_size_MHz": 0.193, "highest_NQR_line_MHz": 0.058}, "Au1": {"Vzz_1e21_V_per_m2": 7.91, "asymmetry": 0.0, "Vzz_axis": "along c (towards a neighbouring Zn)", "isotope": "197Au", "quadrupole_coupling_size_MHz": 105, "highest_NQR_line_MHz": 52.3}, "Au2": {"Vzz_1e21_V_per_m2": 14.8, "asymmetry": 0.0, "Vzz_axis": "along c (towards a neighbouring Mg)", "isotope": "197Au", "quadrupole_coupling_size_MHz": 195, "highest_NQR_line_MHz": 97.6}, "Zn": {"Vzz_1e21_V_per_m2": 4.98, "asymmetry": 0.0, "isotope": "67Zn", "quadrupole_coupling_size_MHz": 14.7, "highest_NQR_line_MHz": 4.41}}}, "structure": {"cell": {"a": 4.498, "c": 28.829}, "sites": [["Ba", "3a", 0, 0, 0], ["Mg", "3b", 0, 0, 0.5], ["Au", "6c", 0, 0, 0.128], ["Au", "6c", 0, 0, 0.4075], ["Zn", "6c", 0, 0, 0.2321]], "relaxed_in": "r²SCAN", "starting_structure": "a calculated one from the Alexandria database"}, "ground_state": {"method": "r²SCAN", "program": "dft", "energy_above_hull_meV_per_atom": 110, "magnetic_order": "none"}, "notes_on_the_results": {"notes": ["By Löwdin's projections in the DFT code, Au1's d orbitals hold 9.81 electrons, and dxy + dx²−y² − (dxz + dyz)/2 − dz² is −0.02, with z along the axis of Vzz; Au2's d orbitals hold 9.76 electrons, and dxy + dx²−y² − (dxz + dyz)/2 − dz² is −0.01, with z along the axis of Vzz. These counts move charge from anions to cations, so they compare only between sites with like neighbours, and to about 0.03 electron. A positive imbalance makes Vzz more positive, but uneven p orbitals, which aren't counted, often outweigh it.", "The gradient at Au1 and Au2 is less sure than the known error says. Those of linear gold(I) were 11 to 38% too small, and those of square-planar gold(III) up to 1.9 mm/s off, most of all where the measured one is near zero.", "At Ba, Mg and Zn, a coarser mesh of k-points may change the gradient by up to a quarter, or by 0.04 × 10²¹ V/m² where it is small."]}, "run_times": {"this_property": ["r²SCAN single point with electric field gradients (8 atoms, 2,700 k-points): 2.0 min on 4 vCPUs (Intel Xeon).", "r²SCAN single point with electric field gradients on a coarser k-mesh as a check (8 atoms, 1,372 k-points): 40 s on 4 vCPUs (Intel Xeon).", "r²SCAN single point (8 atoms, 578 k-points): 45 s on 4 vCPUs (Intel Xeon).", "Together these used 14 vCPU-minutes."]}}